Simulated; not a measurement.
{"formula": "TiCrRhGa", "space_group": "F-43m", "property": "orbital make-up of the electronic states", "method": {"name": "r²SCAN, with Löwdin's projections of the states", "program": "our DFT code", "known_error": "In our tests on 61 crystals, our DFT code and VASP agreed within 0.05 eV on a centre and 1 point on a share nine times in ten, but another choice of orbitals often changes a share by 10 to 60% of itself, and typically moves a centre by 0.1 eV, or by 0.3 for an early metal's d and 0.7 for a metal's p."}, "notes": ["Our DFT code projects the states on free atoms' orbitals, made orthogonal by Löwdin's method, and our own script averages over energy, so counts and shares are approximate.", "A shell's centre is the mean energy of the middle 80% of its filled states, over all its element's atoms, and its marks are the means around their 10% and 90% points. Its count includes its share of the bonds, so a formally empty shell has one too.", "Energies are from the Fermi level, and states are counted down to −12 eV, or −17 for Ti 3d, Cr 3d, Ga 4s and Ga 4p. A shell may have gaps between its marks, so its centre is a mean and needn't be a level. Weight in a distant band can pull a mark far out, and the centre too.", "Densities of states are of both spins, and are converged to about 5%, except beside narrow peaks and in dips. Those at the Fermi level are averaged over about 0.1 eV, so beside a steep edge they take in its tail.", "The rest of the states lies in shells that aren't named, such as most elements' outer s, or in no orbital, as between the atoms. Most metals' empty p shells aren't projected on, so their neighbours' counts and shares take in part of that weight.", "The remaining notes are on the crystal's structure and ground state.", "r²SCAN puts the magnetic metals Cr, Fe and Co too low in energy beside many of their compounds, so one that has been made can seem unstable, most of all where that element is among its competing phases.", "r²SCAN can give a metal moments that are too large, or that the real one lacks, and can choose the wrong order."], "structure": {"cell": {"a": 6.141}, "sites": [["Ti", "4a", 0, 0, 0], ["Cr", "4c", 0.25, 0.25, 0.25], ["Rh", "4d", 0.75, 0.75, 0.75], ["Ga", "4b", 0.5, 0.5, 0.5]], "relaxed_in": "r²SCAN", "starting_structure": "a calculated one from the Open Quantum Materials Database"}, "values": {"filled_shells": {"Ti 3d": {"electrons_per_atom": 2.8, "centre_eV": -2.71, "lower_mark_eV": -5.2, "upper_mark_eV": -1.0}, "Cr 3d": {"electrons_per_atom": 5.0, "centre_eV": -2.71, "lower_mark_eV": -4.6, "upper_mark_eV": -1.2}, "Rh 4d": {"electrons_per_atom": 8.3, "centre_eV": -3.51, "lower_mark_eV": -5.0, "upper_mark_eV": -1.9}, "Ga 4s": {"electrons_per_atom": 1.2, "centre_eV": -7.92, "lower_mark_eV": -9.2, "upper_mark_eV": -3.4}, "Ga 4p": {"electrons_per_atom": 2.6, "centre_eV": -3.76, "lower_mark_eV": -5.8, "upper_mark_eV": -1.4}}, "states_at_the_fermi_level_per_eV_per_atom": 0.77, "mean_states_per_eV_per_atom_in_ranges_from_the_fermi_level": {"−1.5 to 0 eV": 0.28, "−0.3 to 0 eV": 0.56, "0 to 0.3 eV": 0.97, "0 to 1.5 eV": 1.25}, "shares_at_the_fermi_level_percent": {"Ti 3d": 33, "Cr 3d": 30, "Rh 4d": 18, "Ga 4p": 11, "Ga 4s": 1, "the rest": 7}, "states_at_the_fermi_level_per_eV_per_atom_of_its_element": {"Ti 3d": 1.01, "Cr 3d": 0.92, "Rh 4d": 0.55, "Ga 4s": 0.045, "Ga 4p": 0.32}}, "ground_state": {"method": "r²SCAN", "program": "our DFT code", "energy_above_hull_meV_per_atom": 85, "magnetic_order": "ferromagnetic"}, "notes_on_the_results": {"notes": ["Within 1.5 eV of the Fermi level the density of states, per eV and atom and averaged over about 0.1 eV, is highest (1.69) at +1.40 eV. Within 1.5 eV of the Fermi level it is lowest (0.033) at −0.85 eV."]}, "run_times": {"this_property": ["Our DFT code, r²SCAN single point with density of states (4 atoms, 10×10×10 k-mesh, 19×19×19 k-mesh for the density of states, spin-polarised): 67 s on 4 vCPUs (Intel Xeon)."]}}